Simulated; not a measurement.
{"formula": "Y8SnBi5", "space_group": "I-4", "property": "electric field gradients and quadrupole couplings", "method": {"name": "r²SCAN+rVV10", "program": "dft", "known_error": "In our tests on 74 crystals, none a known magnet or with a U, 83 quadrupole couplings lay typically 10% from the measured ones, but small ones can be far off, and in four salts with nearly degenerate d orbitals Fe's Mössbauer splittings were mostly 1.6 to 3 times too large."}, "notes": ["The gradients are for atoms at rest. Vzz is the tensor's principal value of largest size. A coupling is the size of eQVzz/h, for the isotope's tabulated quadrupole moment Q (Stone, IAEA, INDC(NDS)-0833, 2021, and for Bi arXiv:2503.19488). A site's number counts its element's sites in the structure's order. The gradients are calculated with harder PAW data than usual, which can change the gradients at elements other than Bi by about a tenth.", "Spin–orbit coupling is left out, which can move the gradients at and beside Sn and Bi. In our tests it moved some heavy elements' by next to nothing, and Bi's in Bi₂Se₃ by over half.", "The gradients are those of the magnetic state, whose order, uneven filling of the orbitals or slight distortion can give a site a gradient or an asymmetry that the structure's symmetry forbids. Where it makes a site's atoms differ, the largest is given. An NQR line leaves out the hyperfine field of that order, which would split it.", "The remaining notes are on the crystal's structure and ground state.", "r²SCAN+rVV10 can give a metal moments that are too large, or that the real one lacks, and can choose the wrong order."], "caution": "Some of these results are doubtful; see the notes after them.", "values": {"sites": {"Y1": {"Vzz_1e21_V_per_m2": -1.66, "asymmetry": 0.19}, "Y2": {"Vzz_1e21_V_per_m2": -1.66, "asymmetry": 0.75}, "Sn": {"Vzz_1e21_V_per_m2": 5.38, "asymmetry": 0.0}, "Bi1": {"Vzz_1e21_V_per_m2": 18.2, "asymmetry": 0.0, "Vzz_axis": "along c", "isotope": "209Bi", "quadrupole_coupling_size_MHz": 186, "highest_NQR_line_MHz": 31.0}, "Bi2": {"Vzz_1e21_V_per_m2": 16.3, "asymmetry": 0.21, "Vzz_axis": "at right angles to c", "isotope": "209Bi", "quadrupole_coupling_size_MHz": 166, "highest_NQR_line_MHz": 27.5}}}, "structure": {"cell": {"a": 9.326, "c": 9.38}, "sites": [["Y", "8g", 0.072, 0.1754, 0.2972], ["Y", "8g", 0.0736, 0.3176, 0.9481], ["Sn", "2a", 0, 0, 0], ["Bi", "2c", 0, 0.5, 0.25], ["Bi", "8g", 0.1225, 0.2508, 0.6225]], "relaxed_in": "r²SCAN+rVV10", "starting_structure": "a calculated one from the Alexandria database"}, "ground_state": {"method": "r²SCAN+rVV10", "program": "dft", "energy_above_hull_meV_per_atom": 41, "magnetic_order": "ferromagnetic"}, "notes_on_the_results": {"notes": ["By Löwdin's projections, Bi1's p orbital along the axis of Vzz holds 1.28 electrons, and the two across it 1.31 each on average; Bi2's p orbital along the axis of Vzz holds 1.27 electrons, and the two across it 1.31 each on average. These counts move charge from anions to cations, so they compare only between sites with like neighbours, and to about 0.03 electron. In our tests an imbalance of under 0.2 electron followed the gradient poorly.", "At Y1, Y2 and Sn, a coarser mesh of k-points may change the gradient by up to a quarter, or by 0.04 × 10²¹ V/m² where it is small."]}, "run_times": {"this_property": ["r²SCAN+rVV10 single point with electric field gradients, 2 runs (14 atoms, spin-polarised, 800 eV cutoff): 3.5 min (6×6×6 k-mesh) and 7.2 min (500 k-points) on 16 vCPUs (AMD EPYC).", "r²SCAN+rVV10 single point (14 atoms, 6×6×6 k-mesh, spin-polarised): 2.0 min on 16 vCPUs (AMD EPYC).", "Together these used 3.4 vCPU-hours."]}}